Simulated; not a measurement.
{"formula": "K2Cu3US5", "space_group": "Cmcm", "property": "magnetic ground state among collinear orders", "method": {"name": "r²SCAN", "program": "dft", "known_error": "On compounds of Ce, Yb and the actinides in our tests, it told rightly whether a magnet has a net moment or is an antiferromagnet in 29 of 41, and gave moments to 30 of 43 that have no magnetic order."}, "notes": ["The moments are spins alone, and a site's is that within a sphere whose radius is about 0.4 of its atom's shortest bond.", "A label such as Cu2 counts that element's sites, in the structure's order.", "The values with spin–orbit coupling rest on a further run, with no atom moved and the spins started along c. All the others leave it out.", "A partly filled 5f shell has several states in r²SCAN, and a calculation can end in one that is up to 0.1 eV per atom above the lowest, with another gap and another ranking of the magnetic orders.", "The moments on uranium are the spins alone, without the orbital moment, which opposes the spin and is usually as large or larger. The real moments on uranium, and their order, may be quite different, or they may vanish.", "r²SCAN puts the filled 5f levels of uranium too high and the empty ones too low, which can close a gap.", "r²SCAN can give a metal moments that are too large, or that the real one lacks, and can choose the wrong order."], "caution": "Some of these results are doubtful; see the notes after them.", "values": {"magnetic_order": "antiferromagnetic", "kind_of_order_is_decided_in_this_method": false, "net_moment_μB_per_formula_unit": 0.0, "site_moments_μB": {"Cu2": [0.04, -0.04], "U": [1.53, -1.53], "S2": [0.05, -0.05], "S3": [0.05, -0.05]}, "with_spin_orbit": {"sizes_of_spin_moments_μB": {"U": 1.38}}, "without_it_on_the_same_k_points": {"sizes_of_spin_moments_μB": {"U": 1.54}}, "list_of_orders": [{"order": "the ground state's order (spins opposed in none of the U–U pairs at 3.93 Å, all at 7.25 Å and all at 8.83 Å)", "energy_meV_per_magnetic_atom": -1.4}, {"order": "spins opposed in none of the U–U pairs at 3.93 Å, all at 7.25 Å and half at 8.83 Å", "energy_meV_per_magnetic_atom": -0.8}, {"order": "spins opposed in none of the U–U pairs at 3.93 Å, all at 7.25 Å and none at 8.83 Å", "energy_meV_per_magnetic_atom": -0.2}, {"order": "spins opposed in none of the U–U pairs at 3.93 Å, none at 7.25 Å and half at 8.83 Å", "energy_meV_per_magnetic_atom": 0.0}, {"order": "parallel spins", "energy_meV_per_magnetic_atom": 0}, {"order": "spins opposed in all of the U–U pairs at 3.93 Å, half at 7.25 Å and all at 8.83 Å", "energy_meV_per_magnetic_atom": 46}]}, "structure": {"cell": {"a": 3.927, "b": 13.953, "c": 17.661}, "sites": [["K", "8f", 0, 0.264, 0.1322], ["Cu", "4c", 0, 0.0531, 0.25], ["Cu", "8f", 0, 0.4593, 0.6454], ["U", "4a", 0, 0, 0], ["S", "4c", 0, 0.6442, 0.25], ["S", "8f", 0, 0.0534, 0.6435], ["S", "8f", 0, 0.3751, 0.5324]], "relaxed_in": "r²SCAN", "starting_structure": "a measured one from the Crystallography Open Database"}, "ground_state": {"method": "r²SCAN", "program": "dft", "energy_above_hull_meV_per_atom": 0}, "notes_on_the_results": {"notes": ["By their coarse meshes of k-points, the list's energies can be several meV off.", "The magnetic order is undecided, since the lowest states are too close to rank with confidence. One of them has a net moment of 1.3 μB per formula unit, and the values are for another. Spins are parallel out to 3.93 Å, and opposed in all of the U–U pairs at 7.25 Å and in none at 7.85 Å. The spins form alternating (011) layers, 5.5 Å apart.", "This is the lowest state found from 11 collinear starts. The list's distances and energies, per U, are from rougher runs with fewer k-points, on the structure relaxed from parallel spins. With the full k-points, and relaxed only where that promised a gain, this state lies 2.8 meV per U below parallel spins. Relaxing this order promised next to no gain, so its structure is the one to which the parallel start relaxed. The list leaves out further states, from +0.2 up."]}}